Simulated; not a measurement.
{"property": "XPS core-level shifts at a defect", "host": "zinc-blende GaAs", "formula": "GaAs", "space_group": "F-43m", "defect": "As on a site of Ga next to Be on a site of Ga", "symbol": "As_Ga–Be_Ga(+1)", "charge": 1, "series": ["Core-level shifts of Be in zinc-blende GaAs", "Core-level shifts of the host's atoms around a guest on a site of Ga next to As on a site of Ga in zinc-blende GaAs"], "method": "Every value is calculated by DFT, and not measured, in the plane-wave PAW program VASP 6.6.1. The cell has 216 sites, on a lattice from r²SCAN in our DFT code, with one mean-value k-point, a cutoff of 410 eV, a finer grid for the density than usual and the PAW files As_GW, Be_GW and Ga_GW. The Ga that gets a hole has Ga_d_GW instead, whose d shell is in the valence, both with the hole and without, but not in the relaxation or the table of atoms. The start is the lowest state of this charge in an earlier search of many sites, shapes and spins, in r²SCAN and HSE06. Its relaxation is in the meta-GGA r²SCAN, as a closed shell. That state's bonds, charges and core levels are used to choose at most three atoms, within 5.5 Å of the defect. On that structure, r²SCAN, the screened hybrid HSE06 and the GGA PBEsol give each one's binding energy as the difference of two total energies (ΔSCF), without and with a whole core hole. Its electron leaves the cell, the valence electrons relax, and the atoms and the other core electrons are held. The hole has no spin, and there is no spin–orbit coupling. Such an energy holds a constant of the PAW file, so only its shift is given, from a reference in the same supercell. Our own code aligns each cell with the perfect one by its far atoms' core levels, and takes out the potential of a charged defect's images, as Kumagai and Oba's point charges (Phys. Rev. B 89, 195205) in the crystal's calculated static permittivity. Bader charges are from critic2, with the smooth valence density summed in the whole density's basins, so they can differ from all-electron ones. The warm-ups start from neutral atoms' density, which in a charged cell draws a harmless warning from VASP's mixer (BRMIX).", "definitions": "A positive shift is to a higher binding energy. It's that between two peaks of one sample, with one Fermi level, in the limit of few defects. A defect that moves the Fermi level also moves all the peaks together, which isn't counted. A charged defect's own potential is counted, with no screening by free carriers or by a nearby defect of the other sign. The initial-state part is from the Kohn–Sham core level in the ground state, and the screening part is the rest, which is negative where the electrons screen the hole better than at the reference. The final state is the one that an SCF with a closed shell reached, and there are no satellites, widths or intensities. Few atoms lie beside a dilute defect, so a shift doesn't show that its peak could be seen. A small v is a vacancy.", "lab_check": "This method missed its lab check, whose mark was a mean miss of 25%. On 36 shifts of a host's atom with one or two known bonds changed, r²SCAN's mean miss was 0.63 eV, or 56% of the measured shifts' mean size (59% in HSE06 and 52% in PBEsol). Of the 34 that were measured at 0.3 eV or more, it gave 33 the right sign and 1 almost no shift, but it gave the smaller shift of Si–H in silicon the wrong sign. All are lines of O, C, Si, Ge or As, so no metal's line was checked, and none was measured at a lone defect in a bulk crystal. They are of the same bond at a surface, at an interface or in a film, where its strain, screening and charge differ. Our shift was too large in 13 of the 14 where our defect was charged (mostly O–H), and too small in 15 of the 22 where it was neutral. On 6 shifts between two forms of a guest, mostly in heavily doped or implanted samples, r²SCAN's mean miss was 2.55 eV (89%), with every sign right. Most of that miss is from two shifts in SiO₂ between forms of opposite charge, which it made about 2.5 times too large.", "known_error": "In our tests in r²SCAN, a cell about twice as large moved 35 shifts at 16 charged defects by a mean 0.02 eV (1.5% of their mean size) and at most 0.08, and 12 shifts at 6 neutral ones by a mean 0.04 eV (6%) and at most 0.15, at a deep defect in silicon. A cutoff of 600 eV with harder PAW files for the light elements moved 20 shifts by a mean 0.01 eV (0.7%). Like atoms' core levels in the perfect cells differ by up to 0.04 eV, and mostly by under 0.01, so a shift of under 0.1 eV means little. Searching 61 defects again, with three times the random moves, found a lower state at 7 of their 183 stable charges (4%).", "notes": ["With one k-point, atoms that should be alike beside a deep defect in silicon can differ in their places and shifts, and the most shifted of them is the one given. This host's narrow gap probably gives it the same error.", "For Be 1s, r²SCAN's initial-state shifts are rough, and so are its screening parts. The whole shifts aren't affected.", "This PAW file for As freezes the shallow 3d shell that holds the hole, which can put its shifts off, above all beside O or F. "], "lines": [{"line": "Be 1s", "atom": "Be2", "which": "the defect's own Be", "neighbours_in_r²SCAN": "4 As at 2.27 to 2.34 Å", "Bader_charge_in_r²SCAN_e": 1.54, "against": "the line of Be_Ga(-1) in the same crystal", "note": "With the hole the far atoms feel only part of the charge that they do of a hole in the perfect crystal (58% in r²SCAN). So some charge may have fallen towards that hole, or another final state may lie close by, and this shift is less sure. With the hole in the reference the far atoms feel only part of the charge that they do of a hole in the perfect crystal (69% in PBEsol). So some charge may have fallen towards that hole, or another final state may lie close by, and this shift is less sure.", "shift_eV": {"r²SCAN": 0.53, "HSE06": 0.54, "PBEsol": 0.5}, "agreement_between_methods": "The three methods agree on the sign. They span 0.04 eV, or 8% of their mean size.", "alignment_and_images_included_in_r²SCAN_eV": 0.34, "reference_sites_in_r²SCAN": [{"neighbours": "4 As at 2.29 to 2.30 Å", "Bader_charge_e": 1.54}]}, {"line": "As 3d", "atom": "As1", "which": "part of the defect itself, on no site of As's own or sharing one", "neighbours_in_r²SCAN": "4 As at 2.48 to 2.49 Å", "Bader_charge_in_r²SCAN_e": 0.06, "against": "the line of As in the perfect crystal", "note": "With the hole the lowest empty level lies only 0.05 eV in r²SCAN above the highest filled one, at this k-point, and the far atoms feel only part of the charge that they do of a hole in the perfect crystal (69% in r²SCAN). So some charge may have fallen towards that hole, or another final state may lie close by, and this shift is less sure.", "shift_eV": {"r²SCAN": 2.15, "HSE06": 2.21}, "no_value": {"PBEsol": "With the core hole, a level was partly filled."}, "agreement_between_methods": "The two methods agree on the sign. They span 0.06 eV, or 3% of their mean size.", "parts_in_r²SCAN_eV": {"initial_state": 2.39, "screening": -0.24}, "alignment_and_images_included_in_r²SCAN_eV": 0.14, "reference_sites_in_r²SCAN": [{"neighbours": "4 Ga at 2.45 Å", "Bader_charge_e": -0.67}]}, {"line": "Ga 2p", "atom": "Ga19", "which": "of the Ga at and around the defect, the one with the largest initial-state shift, which is on or near a site of its own, 4.1 Å from the nearest part of the defect", "neighbours_in_r²SCAN": "4 As at 2.44 to 2.51 Å", "Bader_charge_in_r²SCAN_e": 0.66, "against": "the line of Ga in the perfect crystal", "shift_eV": {"r²SCAN": 0.35, "HSE06": 0.37, "PBEsol": 0.32}, "agreement_between_methods": "The three methods agree on the sign. They span 0.05 eV, or 14% of their mean size.", "parts_in_r²SCAN_eV": {"initial_state": 0.37, "screening": -0.02}, "alignment_and_images_included_in_r²SCAN_eV": 0.13, "reference_sites_in_r²SCAN": [{"neighbours": "4 As at 2.45 Å", "Bader_charge_e": 0.67}]}], "structure_in_r²SCAN": {"shape": "One As lies on a 4-fold site of Ga, with 4 As at 2.48 to 2.49 Å. One Be lies on a 4-fold site of Ga, with 4 As at 2.27 to 2.34 Å. Those two atoms are 3.99 Å apart.", "largest_force_eV_per_Å": 0.03, "triplet_above_the_closed_shell_at_this_structure_and_k_point_eV": 0.79, "nearest_and_most_shifted_atoms": {"columns": "atom, x, y and z (Å from the defect's middle), Bader charge (e), and initial-state shift (eV; As 3d, Be 1s and Ga 2p) from its own site in the perfect crystal, or for one of the defect's own atoms from its reference. The initial-state shifts of Ga are rough here, with the d shell frozen, which has moved them by up to 0.6 eV, or more than their size", "rows": ["As1 -1.409 0.042 -1.409 +0.06 +2.39", "Be2 1.409 -0.042 1.410 +1.54 +0.52", "As3 0.076 -1.304 2.742 -0.92 -0.08", "As4 2.742 -1.304 0.076 -0.92 -0.08", "As5 2.697 1.360 2.697 -0.91 -0.08", "As6 0.085 1.367 0.085 -0.60 +0.82", "As7 -0.005 -1.407 -2.853 -0.43 +0.99", "As8 -2.853 -1.407 -0.006 -0.43 +0.99", "As9 -2.862 1.454 -2.862 -0.43 +1.01", "Ga10 1.451 -2.795 -1.332 +0.66 +0.27", "Ga11 -1.332 -2.795 1.451 +0.66 +0.27", "Ga12 4.174 0.044 4.174 +0.67 +0.10", "Ga13 1.381 -2.781 4.202 +0.67 +0.05", "Ga14 4.202 -2.781 1.381 +0.67 +0.05", "Ga15 -1.393 -0.005 4.204 +0.67 +0.11", "Ga16 4.204 -0.005 -1.393 +0.67 +0.12", "Ga17 -1.490 -2.825 -4.290 +0.66 +0.36", "Ga18 -4.290 -2.825 -1.490 +0.66 +0.36", "Ga19 -4.293 -0.028 -4.293 +0.66 +0.38"]}, "references": {"Be_Ga(-1)": "One Be lies on a 4-fold site of Ga, with 4 As at 2.29 to 2.30 Å."}, "primitive_cell_Å": ["2.8340 -2.8341 0.0000", "-2.8340 0.0000 -2.8340", "2.8340 2.8341 0.0000"], "supercell_matrix": [[3, 6, 3], [3, 0, 3], [3, 0, -3]], "nearest_image_Å": 17}, "run_times": ["r²SCAN relaxation in VASP, with core levels and a triplet's single point, 2 runs (216 atoms): 1,097 to 1,134 s each on 16 vCPUs (AMD EPYC, Intel Xeon).", "r²SCAN relaxation of the perfect cell in VASP, with core levels (216 atoms): 655 s on 16 vCPUs (AMD EPYC).", "r²SCAN single point in VASP, and its Bader charges in critic2, 3 runs (216 atoms): 976 to 1,088 s each on 16 vCPUs (AMD EPYC, Intel Xeon).", "r²SCAN single points without a core hole and with each, in VASP, from a semilocal warm-up, 5 runs (216 atoms): 663 to 1,591 s each on 16 vCPUs (AMD EPYC).", "HSE06 single point without a core hole, in VASP, from a semilocal warm-up, 5 runs (216 atoms): 1,531 to 3,433 s each on 16 vCPUs (AMD EPYC, Intel Xeon).", "HSE06 single point with a core hole, in VASP, from a semilocal warm-up, 6 runs (216 atoms): 1,613 to 3,413 s each on 16 vCPUs (AMD EPYC, Intel Xeon).", "PBEsol single points without a core hole and with each, in VASP, from a semilocal warm-up, 5 runs (216 atoms): 564 to 790 s each on 16 vCPUs (AMD EPYC).", "PBEsol single point without a core hole, in VASP, from a semilocal warm-up (216 atoms): 140 s on 16 vCPUs (Intel Xeon)."]}